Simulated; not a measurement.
{"formula": "YWN3", "space_group": "C2/c", "property": "Raman spectrum", "method": {"name": "harmonic modes at Γ, from force constants, Born charges and Raman tensors by perturbation theory in r²SCAN, with Placzek's formula for a powder's areas at 532 nm and 300 K, off resonance", "program": "The DFT code, with our own scripts for the modes, their symmetries and their areas", "known_error": "In our tests on 40 insulators, half of 110 measured Raman lines were met within 1.4%, and nine in ten within 7%; the line of largest area was the one that is measured strongest in 8 of 10 crystals (whose spectra we took from memory), and no efficiency was set against a measured one."}, "notes": ["Strongest means of largest area. Widths aren't calculated, and a narrow line may stand taller.", "Only a few kinds of bond are examined in naming a mode's motion, so it may also stretch others.", "The values leave out spin–orbit coupling.", "The remaining notes are on the crystal's structure and ground state.", "The gap in r²SCAN is typically 20 to 30% too narrow, by our tests."], "caution": "Some of these results are doubtful; see the notes after them.", "structure": {"cell": {"a": 10.997, "b": 9.484, "c": 6.237, "beta": 111.24}, "sites": [["Y", "4e", 0, 0.0893, 0.25], ["Y", "4e", 0, 0.7059, 0.25], ["W", "8f", 0.2091, 0.4093, 0.2321], ["N", "8f", 0.1112, 0.1097, 0.6535], ["N", "8f", 0.133, 0.2417, 0.154], ["N", "8f", 0.143, 0.5011, 0.4436]], "relaxed_in": "r²SCAN", "starting_structure": "a calculated one from the Materials Project"}, "values": {"lines_allowed_by_symmetry": 30, "strongest_line_cm-1": 994, "strongest_line_percent_of_area": 35, "strongest_line_efficiency_1e-9_per_cm_per_sr": 1600, "total_efficiency_1e-9_per_cm_per_sr": 4600, "lines": [{"frequency_cm-1": 68, "symmetry": "Bg", "area_percent_of_strongest": 2, "kinetic_energy_and_motion": "W 65%, Y 26%"}, {"frequency_cm-1": 78, "symmetry": "Ag", "area_percent_of_strongest": 3, "kinetic_energy_and_motion": "W 80%, N 15%"}, {"frequency_cm-1": 84, "symmetry": "Bg", "area_percent_of_strongest": "<1", "kinetic_energy_and_motion": "Y 60%, W 28%"}, {"frequency_cm-1": 109, "symmetry": "Ag", "area_percent_of_strongest": "<1", "kinetic_energy_and_motion": "W 68%, Y 20%"}, {"frequency_cm-1": 120, "symmetry": "Bg", "area_percent_of_strongest": 2, "kinetic_energy_and_motion": "Y 53%, N 27%, W 21%"}, {"frequency_cm-1": 140, "symmetry": "Ag", "area_percent_of_strongest": 4, "kinetic_energy_and_motion": "W 46%, Y 44%"}, {"frequency_cm-1": 147, "symmetry": "Bg", "area_percent_of_strongest": "<1", "kinetic_energy_and_motion": "W 48%, Y 44%"}, {"frequency_cm-1": 169, "symmetry": "Ag", "area_percent_of_strongest": 6, "kinetic_energy_and_motion": "Y 49%, N 33%, W 18%"}, {"frequency_cm-1": 180, "symmetry": "Bg", "area_percent_of_strongest": "<1", "kinetic_energy_and_motion": "Y 74%, W 23%"}, {"frequency_cm-1": 187, "symmetry": "Ag", "area_percent_of_strongest": 3, "kinetic_energy_and_motion": "W 45%, Y 41%"}, {"frequency_cm-1": 202, "symmetry": "Bg", "area_percent_of_strongest": 5, "kinetic_energy_and_motion": "Y 43%, W 34%, N 23%"}, {"frequency_cm-1": 227, "symmetry": "Bg", "area_percent_of_strongest": 2, "kinetic_energy_and_motion": "Y 76%"}, {"frequency_cm-1": 234, "symmetry": "Ag", "area_percent_of_strongest": 13, "kinetic_energy_and_motion": "N 59%, Y 35%"}, {"frequency_cm-1": 276, "symmetry": "Bg", "area_percent_of_strongest": 8, "kinetic_energy_and_motion": "N 70%, W 19%"}, {"frequency_cm-1": 309, "symmetry": "Ag", "area_percent_of_strongest": 11, "kinetic_energy_and_motion": "N 96%"}, {"frequency_cm-1": 330, "symmetry": "Bg", "area_percent_of_strongest": 3, "kinetic_energy_and_motion": "N 90%"}, {"frequency_cm-1": 392, "symmetry": "Bg", "area_percent_of_strongest": 4, "kinetic_energy_and_motion": "N 92%"}, {"frequency_cm-1": 399, "symmetry": "Ag", "area_percent_of_strongest": 19, "kinetic_energy_and_motion": "N 98%"}, {"frequency_cm-1": 423, "symmetry": "Bg", "area_percent_of_strongest": 2, "kinetic_energy_and_motion": "N 96%"}, {"frequency_cm-1": 424, "symmetry": "Ag", "area_percent_of_strongest": 9, "kinetic_energy_and_motion": "N 96%"}, {"frequency_cm-1": 459, "symmetry": "Bg", "area_percent_of_strongest": 13, "kinetic_energy_and_motion": "N 94%"}, {"frequency_cm-1": 473, "symmetry": "Bg", "area_percent_of_strongest": 11, "kinetic_energy_and_motion": "N 83%, W 16%"}, {"frequency_cm-1": 493, "symmetry": "Ag", "area_percent_of_strongest": 5, "kinetic_energy_and_motion": "N 92%"}, {"frequency_cm-1": 542, "symmetry": "Ag", "area_percent_of_strongest": 2, "kinetic_energy_and_motion": "N 92%"}, {"frequency_cm-1": 761, "symmetry": "Bg", "area_percent_of_strongest": 6, "kinetic_energy_and_motion": "N 92%; stretches W–N"}, {"frequency_cm-1": 787, "symmetry": "Ag", "area_percent_of_strongest": 16, "kinetic_energy_and_motion": "N 93%; stretches W–N"}, {"frequency_cm-1": 796, "symmetry": "Ag", "area_percent_of_strongest": 23, "kinetic_energy_and_motion": "N 94%; stretches W–N"}, {"frequency_cm-1": 873, "symmetry": "Bg", "area_percent_of_strongest": 12, "kinetic_energy_and_motion": "N 91%; stretches W–N"}, {"frequency_cm-1": 994, "symmetry": "Ag", "area_percent_of_strongest": 100, "kinetic_energy_and_motion": "N 97%; stretches W–N"}, {"frequency_cm-1": 1047, "symmetry": "Bg", "area_percent_of_strongest": "<1", "kinetic_energy_and_motion": "N 100%; stretches W–N"}], "optical_modes_by_where_symmetry_allows_them": {"Raman": "14Ag + 16Bg", "infrared": "13Au + 14Bu"}, "mean_electronic_permittivity": 6.47}, "ground_state": {"method": "r²SCAN", "program": "dft", "energy_above_hull_meV_per_atom": 14, "magnetic_order": "none"}, "notes_on_the_results": {"notes": ["In the vibration at 994 cm⁻¹, with the largest move of an atom taken as 0.1 Å, the first-order changes of length include −0.01 to +0.10 Å for W–N (1.78 to 1.93 Å long, and changing most at 1.78) and −0.08 to 0.00 Å for Y–N (2.28 to 2.52 Å long, and changing most at 2.28).", "For the three strongest lines, the sites with at least 15% of the kinetic energy are: N2 (68%) and N1 (28%) in the Ag line at 994 cm⁻¹; N1 (40%) and N3 (39%) in the Ag line at 796 cm⁻¹; N1 (75%) and N2 (18%) in the Ag line at 399 cm⁻¹. An element's sites are numbered in the structure's order.", "With a least direct gap of only 2.86 eV in r²SCAN, the Raman strengths are rough, and in our test a gap of 1.2 eV gave ZnO the wrong strongest line. They grow fast as a gap narrows, so any error in the gap shows in them, and a laser of 2.33 eV that is near the real gap, or above it, gives other strengths, by resonance.", "A separate calculation of its harmonic spectrum, by frozen waves, found no imaginary mode at its own wavevectors.", "The remaining notes are on the crystal's structure and ground state.", "The crystal lies 14 meV per atom above another structure of this formula, one from our own calculations in space group Pnma."]}, "run_times": {"this_property": ["r²SCAN DFPT Γ-point phonons, permittivity and Born charges with their ground state (20 atoms, 48 k-points, further k-points of its own for the field's response): 5 s on one H100 GPU.", "r²SCAN DFPT Raman tensors and χ⁽²⁾ with their ground state (20 atoms, 4×4×4 k-mesh, further k-points of its own for the field's response): 90 s on 16 vCPUs (AMD EPYC).", "Together these used 24 vCPU-minutes and 5 s of an H100."]}}